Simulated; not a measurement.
{"formula": "ThCu2Sn2", "space_group": "P4/nmm", "property": "optical response and colour of a metal", "method": {"name": "r²SCAN", "program": "dft", "known_error": "In our tests on 21 metals, its reflectance near 633 nm missed the measured one by 4 percentage points in the median, but by 19 to 28 in copper, TiN and AuAl₂, and in an earlier test by 38 in VN."}, "notes": ["The spectrum is that of independent particles, without local fields or spin–orbit coupling. The free electrons' damping isn't calculated, but taken as 0.1 eV. The transitions between bands are smeared by 0.1 eV, and their lifetimes, which would smooth peaks and dips, are left out.", "A reflectance is a flat surface's at normal incidence, and the colour is that of its mirror reflection in daylight. They and ε are means over polarisations. The film is free-standing and has that mean ε, and the sunlight is AM1.5G. The sphere is far smaller than the wavelength, and a value for a range is a mean over photon energy.", "r²SCAN puts the filled d bands of Cu too high, so any transitions from them begin too low, in a true metal by some tenths of an eV.", "The lowest plasmon is taken as the first energy at which ε₁ rises through zero with an ε₂ under 2, or under 5 if that zero is sharp. The strongest peak of energy loss can lie far higher. Over 8 eV ε₁ often grazes zero, so the plasmon can be many eV wide, and another zero could have counted. Its energy hasn't been tested against measurement.", "The remaining notes are on the crystal's structure and ground state.", "r²SCAN puts grey tin, the reference for Sn, about 0.1 eV per atom too far below white tin, the metal (against the real difference in Mehl et al., arXiv:2010.07168). So a metal's formation energy can be about 0.1 eV too high for each Sn atom, as our fit to measured intermetallics also finds, with a wide scatter. That changes its energy above the hull only where elemental Sn is a competing phase."], "caution": "The crystal's structure or ground state is in some doubt; see the notes after the results.", "values": {"unscreened_plasma_energy_of_free_electrons_eV": 3.13, "least_unscreened_plasma_energy_over_polarisations_eV": 1.72, "polarisation_of_plasmon_and_onset": "across c", "lowest_plasmon_eV": 13.79, "interband_onset_eV": null, "reflectance_percent": {"450 nm": 53, "550 nm": 56, "633 nm": 56, "650 nm": 55}, "permittivity_at_633_nm": {"ε1": 0.9, "ε2": 24}, "interband_ε2": {"0.5 eV": 75, "0.75 eV": 47, "1 eV": 36, "1.25 eV": 34, "1.5 eV": 27, "2 eV": 23, "3 eV": 16, "5 eV": 11}, "colour_CIELAB": {"L*": 79, "a*": -1, "b*": 2, "C*": 2}, "sunlight_absorbed_by_an_opaque_piece_percent": 41, "daylight_through_a_10_nm_film_percent": 20, "width_of_hyperbolic_range_eV": 0.0, "absorption_of_a_small_sphere_in_water_um2_per_um3": {"400 to 700 nm": 14, "700 to 1350 nm": 4.8}, "mean_interband_ε2_from_800_to_2500_nm": 40}, "structure": {"origin_choice": 2, "cell": {"a": 4.439, "c": 10.545}, "sites": [["Th", "2c", 0.25, 0.25, 0.2394], ["Cu", "2a", 0.75, 0.25, 0], ["Cu", "2c", 0.25, 0.25, 0.6356], ["Sn", "2b", 0.75, 0.25, 0.5], ["Sn", "2c", 0.25, 0.25, 0.872]], "relaxed_in": "r²SCAN", "starting_structure": "a calculated one from the Materials Project"}, "ground_state": {"method": "r²SCAN", "program": "dft", "energy_above_hull_meV_per_atom": 12, "magnetic_order": "none"}, "notes_on_the_results": {"notes": ["The free electrons' plasma energy is 3.13 eV (3.6 across c and 1.7 along c). The plasmon is given for light polarised across c, where the crystal conducts best. That polarisation's ε₁ first rises through zero at 1.73 eV, but with an ε₂ of 23 that is too damped to count as a plasmon. The lowest zero that is sharp, or has little loss, is the plasmon at 13.79 eV.", "For light polarised across c, the ε₂ of the transitions between bands is already over 1 at 0.3 eV, the lowest energy that is looked at, so no onset is given. A clear window, in which it stays under 1 just above the plasmon, is looked for only where the plasmon lies under 5 eV.", "At 633 nm, depending on the polarisation, it reflects 57% across c and 53% along c, a contrast of 4 points.", "The absorption of a small sphere of it in water has no strong, clear peak between 0.5 and 5 eV, but rises to 51 μm² per μm³ by 5 eV. The sphere's plasmon needs ε₁ near −3.5 and a small ε₂.", "From 0.3 eV, the lowest energy that is looked at, to 1.72 eV, ε₁ is negative for one polarisation and positive for another, and that is the widest of several such stretches. But to count as hyperbolic it has to be larger in size than ε₂ in both, and no such range is 0.05 eV wide. Within that stretch it comes nearest at 0.80 eV, where ε is −27 + 48i across c and 22 + 34i along c.", "The remaining notes are on the crystal's structure and ground state.", "Learned potentials relaxed some other structures of this formula and put them higher, and DFT didn't calculate them, so one may still be lower."]}, "run_times": {"this_property": ["r²SCAN single point with independent-particle optics (10 atoms, 294 k-points, 84 empty bands): 52 min on 4 vCPUs (AMD EPYC)."]}}